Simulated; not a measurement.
{"formula": "Au2Zn2Sn", "space_group": "I4/mmm", "property": "optical response and colour of a metal", "method": {"name": "r²SCAN", "program": "dft", "known_error": "In our tests on 21 metals, its reflectance near 633 nm missed the measured one by 4 percentage points in the median, but by 19 to 28 in copper, TiN and AuAl₂, and in an earlier test by 38 in VN."}, "notes": ["The spectrum is that of independent particles, without local fields or spin–orbit coupling. The free electrons' damping isn't calculated, but taken as 0.1 eV. The transitions between bands are smeared by 0.1 eV, and their lifetimes, which would smooth peaks and dips, are left out.", "A reflectance is a flat surface's at normal incidence, and the colour is that of its mirror reflection in daylight. They and ε are means over polarisations. The film is free-standing and has that mean ε, and the sunlight is AM1.5G. The sphere is far smaller than the wavelength, and a value for a range is a mean over photon energy.", "r²SCAN puts the filled d bands of Au too high, so any transitions from them begin too low, in a true metal by some tenths of an eV.", "The lowest plasmon is taken as the first energy at which ε₁ rises through zero with an ε₂ under 2, or under 5 if that zero is sharp. The strongest peak of energy loss can lie far higher. Over 8 eV ε₁ often grazes zero, so the plasmon can be many eV wide, and another zero could have counted. Its energy hasn't been tested against measurement."], "values": {"unscreened_plasma_energy_of_free_electrons_eV": 6.95, "least_unscreened_plasma_energy_over_polarisations_eV": 5.12, "polarisation_of_plasmon_and_onset": "across c", "lowest_plasmon_eV": 10.39, "interband_onset_eV": null, "reflectance_percent": {"450 nm": 73, "550 nm": 73, "633 nm": 74, "650 nm": 75}, "permittivity_at_633_nm": {"ε1": -19, "ε2": 19}, "interband_ε2": {"0.5 eV": 78, "0.75 eV": 77, "1 eV": 61, "1.25 eV": 48, "1.5 eV": 31, "2 eV": 19, "3 eV": 9.9, "5 eV": 4.9}, "plasmonic_quality_−ε1/ε2_at_633_nm": 0.97, "colour_CIELAB": {"L*": 88, "a*": 0, "b*": 0, "C*": 0}, "sunlight_absorbed_by_an_opaque_piece_percent": 23, "daylight_through_a_10_nm_film_percent": 19, "width_of_hyperbolic_range_eV": 0.0, "absorption_of_a_small_sphere_in_water_um2_per_um3": {"400 to 700 nm": 11, "700 to 1350 nm": 2.2}, "mean_interband_ε2_from_800_to_2500_nm": 59}, "structure": {"cell": {"a": 3.795, "c": 13.003}, "sites": [["Au", "4e", 0, 0, 0.3906], ["Zn", "4d", 0, 0.5, 0.25], ["Sn", "2a", 0, 0, 0]], "relaxed_in": "r²SCAN", "starting_structure": "a calculated one from the Alexandria database"}, "ground_state": {"method": "r²SCAN", "program": "dft", "energy_above_hull_meV_per_atom": 59, "magnetic_order": "none"}, "notes_on_the_results": {"notes": ["The free electrons' plasma energy is 6.95 eV (7.7 across c and 5.1 along c). The plasmon is given for light polarised across c, where the crystal conducts best. With the transitions between bands, the lowest plasmon lies at 10.39 eV, where that polarisation's ε₁ rises through zero and ε₂, with the free electrons' part, is 1.7.", "For light polarised across c, the ε₂ of the transitions between bands is already over 1 at 0.3 eV, the lowest energy that is looked at, so no onset is given. A clear window, in which it stays under 1 just above the plasmon, is looked for only where the plasmon lies under 5 eV.", "At 633 nm, by axis, ε is −24 + 18i across c and −8.6 + 22i along c. Depending on the polarisation, it reflects 80% across c and 64% along c, a contrast of 16 points.", "The absorption of a small sphere of it in water has no strong, clear peak between 0.5 and 5 eV, but rises to 112 μm² per μm³ by 5 eV. The sphere's plasmon needs ε₁ near −3.5 and a small ε₂.", "From 0.71 eV to 1.08 eV, ε₁ is negative for one polarisation and positive for another. But to count as hyperbolic it has to be larger in size than ε₂ in both, and no such range is 0.05 eV wide. Within that stretch it comes nearest at 0.83 eV, where ε is −85 + 91i across c and 6.9 + 61i along c."]}, "run_times": {"this_property": ["r²SCAN single point with independent-particle optics (5 atoms, 800 k-points, 400-point k-mesh for the optics, 69 bands, k·p interpolation between the k-points): 42 s on 4 vCPUs (AMD EPYC)."]}}